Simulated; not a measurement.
{"material": "amorphous SiO₂/largely crystalline HfO₂ with an oxide layer of 75% Ta and 25% Cs", "family": "dipole layers between amorphous silica and largely crystalline hafnia", "design": {"dopant": "Ta", "codopant": "Cs", "share": 25}, "added_cations_1e14_per_cm2": {"Cs": 1.81, "Ta": 5.44}, "method": "Learned potentials made this structure. NEP89 quenched the two films, and PET-MAD relaxed them, and then, with every mass set to 25 u, melted the middle of the stack at 5000 K, held it at 3200 K for 4.5 ps, cooled it to 1400 K in 9 ps and then to 100 K, and relaxed it. r²SCAN at 500 eV (PAW, Γ point, dipole correction) then relaxed it for up to 12 steps, towards 0.12 eV/Å. Atoms tagged 0 stayed where the potentials put them, and those tagged 2 moved as one body. The undoped stacks' and crystalline oxides' values were calculated beforehand in the DFT code, with the same PAW files. A threshold shift is the vacuum step of a blank, which is the same stack with a layer of HfO₂, less this stack's.", "check_against_measurements": "This method missed its check: for six elements, differences between mean shifts were 0.32 V off, where 0.25 was allowed and predicting no change gives 0.44. That supports a large change's direction, and not its size. The other quantities are unchecked. No measured shift was compared for Cs.", "limits": "There is no silicon channel, gate metal or fixed charge, and the layer was put at the interface by hand. The potentials have no explicit long-range electrostatics. PET-MAD's energies favour large dipoles more than r²SCAN's do, so it probably exaggerates differences between layers. The slab's free faces can set its gap. The melt's height is fixed by an assumed volume for each oxide, which the added thickness mostly repeats.", "note": "This is one small glass. Its step scatters from glass to glass by 0.6 to 1.2 V, depending on the layer, so only the mean of many is a prediction. A state's shares are as the DFT code divides it among the atoms, and another division would give other shares.", "zero_of_the_shifts": "The blank only adds HfO₂ to HfO₂, which should shift nothing, yet its vacuum step lies 0.26 ± 0.05 V from that of the stack with no layer, for an unknown cause. So the zero of these shifts is unsure by about that much, and those from the blank were mostly more negative than the measured ones.", "threshold_shift_of_all_cells_V": {"mean": -0.837, "standard_error": 0.093, "cells": 128, "mean_from_the_stack_with_no_layer": -0.572}, "r2SCAN": {"vacuum_step_hafnia_less_silica_eV": -0.473, "slab_gap_eV": 3.939, "highest_filled_state_shares": {"O": 0.96, "Si": 0.0, "Hf": 0.04, "Ta": 0.0, "Cs": 0.0}, "lowest_empty_state_shares": {"O": 0.36, "Si": 0.01, "Hf": 0.07, "Ta": 0.56, "Cs": 0.0}, "threshold_shift_V": -0.478, "largest_force_left_eV_per_angstrom": 2.362, "dopants": {"Cs": {"effective_coordination_number": 7.63, "oxygen_bond_angstrom": 3.208, "share_of_its_oxygens_on_Si": 0.25, "share_of_its_oxygens_on_Hf": 0.56}, "Ta": {"effective_coordination_number": 5.17, "oxygen_bond_angstrom": 1.959, "share_of_its_oxygens_on_Si": 0.14, "share_of_its_oxygens_on_Hf": 0.75}}, "Si_O_Si_bridges": 46, "oxygens_on_one_Si": 4, "O_O_bonds": 0}, "structure_from_the_learned_potentials": {"cell_angstrom": [10.5, 10.5, 30.0], "elements": "O O O O Si O O Si O O O Si O O Si O O Si O O O O O O O O O O Si O Si O Si O O Si O Si O O O O Si O Si O O Si O O Si Si Si O O Si O O O O O Si Si O Si Si O Si Si Si O O O O O O O O O O Hf Hf Hf Hf Hf O Hf O O Hf Hf O O O O O O O O Hf O O O Hf Hf O Hf O O Hf Hf O Hf O O Hf O O O O O O Hf O O Hf Hf Hf O O Hf Hf Hf O Hf O O O O O O O O O Ta O Ta O O Cs O Ta O O O O O O Ta O Ta O O O Cs Ta O O", "tags": "010000101011000010001100101101100111011101101010101010001111111000110110212121212221211122121222221122121221111222212111122112112111222211111221111111111111111111111111", "positions_angstrom": [[1.927, 1.31, 7.733], [8.34, 9.127, 12.449], [3.949, 4.829, 5.962], [0.362, 1.265, 5.612], [1.901, 1.433, 6.1], [4.692, 8.739, 5.477], [7.031, 6.608, 12.478], [2.369, 4.428, 6.091], [1.43, 1.494, 12.108], [0.579, 6.617, 7.535], [0.403, 6.645, 11.869], [4.422, 5.665, 13.5], [9.398, 4.539, 7.313], [5.057, 4.369, 8.162], [8.849, 8.543, 6.157], [2.846, 0.21, 5.585], [0.743, 9.31, 12.132], [0.757, 1.27, 8.849], [10.086, 7.746, 5.436], [2.122, 8.178, 5.956], [9.486, 0.772, 11.611], [8.798, 5.04, 11.531], [7.41, 8.107, 5.524], [7.438, 3.297, 8.538], [5.511, 3.027, 10.411], [5.612, 6.641, 6.771], [4.867, 7.979, 9.747], [2.53, 7.888, 10.874], [5.364, 5.053, 6.731], [0.616, 4.023, 11.967], [4.483, 3.087, 11.66], [6.166, 9.104, 7.596], [8.04, 3.655, 7.061], [2.999, 3.418, 11.122], [0.12, 5.206, 9.643], [9.028, 8.305, 9.324], [9.86, 1.13, 8.044], [0.538, 0.284, 11.505], [4.497, 1.493, 12.062], [0.832, 2.605, 9.779], [2.357, 2.89, 5.538], [8.368, 9.698, 9.845], [7.606, 6.043, 11.073], [6.804, 4.389, 6.25], [1.49, 2.883, 11.246], [1.598, 4.3, 7.547], [4.57, 9.387, 11.894], [5.981, 8.136, 6.288], [6.79, 0.493, 11.556], [1.528, 5.65, 5.337], [5.212, 0.248, 11.258], [9.491, 1.085, 6.457], [6.158, 3.984, 9.3], [8.904, 10.156, 6.006], [3.611, 9.394, 7.783], [0.962, 7.053, 6.018], [4.846, 4.169, 12.842], [0.066, 8.175, 9.817], [8.204, 7.162, 10.094], [0.973, 0.103, 9.936], [6.528, 5.298, 10.158], [8.216, 10.303, 11.339], [4.114, 7.958, 11.22], [8.875, 8.168, 7.731], [4.966, 9.235, 8.674], [0.256, 5.11, 8.051], [4.463, 6.758, 12.249], [10.372, 5.246, 11.239], [3.306, 9.262, 6.184], [0.954, 8.0, 11.166], [5.071, 0.07, 9.635], [8.444, 2.309, 6.237], [2.549, 6.506, 24.601], [2.564, 0.691, 21.075], [2.545, 1.257, 24.604], [2.275, 7.777, 20.132], [6.047, 8.946, 24.66], [1.092, 10.234, 19.183], [4.294, 1.296, 22.65], [6.175, 9.023, 14.417], [9.548, 5.135, 23.13], [4.298, 2.55, 24.234], [0.798, 7.798, 24.232], [0.874, 6.39, 20.582], [7.796, 7.799, 24.231], [6.064, 5.204, 20.89], [2.594, 8.921, 18.281], [9.502, 0.081, 20.901], [7.796, 1.299, 22.649], [0.798, 2.548, 24.232], [0.715, 1.312, 20.464], [2.548, 8.947, 24.663], [7.83, 8.645, 19.616], [0.799, 4.02, 22.843], [0.793, 1.298, 22.648], [2.548, 3.698, 24.661], [9.546, 6.503, 24.602], [7.795, 6.549, 22.647], [9.866, 7.748, 20.488], [0.959, 1.085, 17.28], [6.046, 6.506, 24.602], [9.548, 3.694, 24.655], [3.107, 5.101, 16.739], [2.55, 10.385, 23.135], [9.724, 9.219, 19.158], [6.047, 1.257, 24.604], [6.047, 5.135, 23.131], [9.868, 3.568, 17.573], [9.492, 5.318, 21.043], [7.841, 6.85, 20.563], [4.418, 1.223, 20.44], [7.797, 9.272, 22.844], [6.047, 10.386, 23.134], [9.548, 8.943, 24.655], [6.048, 3.697, 24.658], [7.727, 1.461, 20.38], [4.295, 6.547, 22.645], [1.172, 7.928, 14.873], [4.163, 10.25, 19.032], [7.566, 3.108, 18.972], [4.259, 7.8, 18.725], [4.297, 4.02, 22.844], [4.297, 7.797, 24.232], [6.068, 0.018, 20.934], [0.5, 8.239, 17.761], [7.798, 2.55, 24.232], [5.906, 9.04, 19.089], [1.461, 4.093, 17.43], [4.297, 9.27, 22.845], [8.075, 5.656, 18.976], [10.201, 8.689, 15.953], [4.093, 6.698, 20.503], [9.549, 10.385, 23.132], [0.801, 9.271, 22.845], [2.548, 5.135, 23.131], [7.797, 4.022, 22.843], [9.532, 0.94, 18.444], [10.067, 0.215, 15.97], [3.216, 7.576, 16.586], [2.308, 10.263, 16.831], [9.527, 2.684, 20.517], [9.548, 1.253, 24.604], [0.796, 6.546, 22.647], [2.591, 5.361, 21.084], [8.209, 0.522, 17.091], [1.659, 2.549, 16.226], [7.446, 8.057, 13.705], [6.191, 7.6, 17.407], [0.591, 5.156, 19.042], [4.458, 1.121, 15.288], [1.417, 2.401, 18.898], [2.137, 6.41, 15.464], [6.081, 2.548, 20.808], [5.974, 4.682, 17.393], [8.563, 9.139, 17.254], [2.827, 5.62, 13.881], [5.876, 7.731, 20.665], [4.372, 2.776, 19.089], [9.278, 4.182, 19.232], [6.93, 0.451, 18.562], [4.914, 6.282, 17.143], [0.662, 5.48, 16.09], [4.414, 5.448, 18.979], [7.418, 1.447, 15.799], [8.146, 4.358, 15.245], [5.783, 3.992, 19.308], [8.766, 7.671, 14.961], [5.168, 6.038, 14.914]]}, "structure_after_r2SCAN": {"cell_angstrom": [10.5, 10.5, 30.0], "elements": "O O O O Si O O Si O O O Si O O Si O O Si O O O O O O O O O O Si O Si O Si O O Si O Si O O O O Si O Si O O Si O O Si Si Si O O Si O O O O O Si Si O Si Si O Si Si Si O O O O O O O O O O Hf Hf Hf Hf Hf O Hf O O Hf Hf O O O O O O O O Hf O O O Hf Hf O Hf O O Hf Hf O Hf O O Hf O O O O O O Hf O O Hf Hf Hf O O Hf Hf Hf O Hf O O O O O O O O O Ta O Ta O O Cs O Ta O O O O O O Ta O Ta O O O Cs Ta O O", "tags": "010000101011000010001100101101100111011101101010101010001111111000110110212121212221211122121222221122121221111222212111122112112111222211111221111111111111111111111111", "positions_angstrom": [[1.927, 1.31, 7.733], [8.232, 8.892, 12.604], [3.949, 4.829, 5.962], [0.362, 1.265, 5.612], [1.901, 1.433, 6.1], [4.692, 8.739, 5.477], [6.917, 6.614, 12.278], [2.369, 4.428, 6.091], [1.363, 1.423, 12.114], [0.579, 6.617, 7.535], [0.427, 6.566, 11.791], [4.577, 5.407, 13.108], [9.398, 4.539, 7.313], [5.057, 4.369, 8.162], [8.849, 8.543, 6.157], [2.846, 0.21, 5.585], [0.75, 9.23, 12.115], [0.757, 1.27, 8.849], [10.086, 7.746, 5.436], [2.122, 8.178, 5.956], [9.42, 0.586, 11.711], [8.786, 4.981, 11.547], [7.41, 8.107, 5.524], [7.438, 3.297, 8.538], [5.424, 2.753, 10.196], [5.612, 6.641, 6.771], [4.862, 7.907, 9.63], [2.511, 7.875, 10.757], [5.364, 5.053, 6.731], [0.605, 3.962, 11.963], [4.507, 2.862, 11.52], [6.166, 9.104, 7.596], [8.04, 3.655, 7.061], [3.005, 3.294, 11.135], [0.1, 5.141, 9.63], [8.988, 8.203, 9.33], [9.86, 1.13, 8.044], [0.487, 0.203, 11.511], [4.445, 1.31, 12.021], [0.841, 2.586, 9.785], [2.357, 2.89, 5.538], [8.264, 9.494, 9.993], [7.584, 5.927, 10.993], [6.804, 4.389, 6.25], [1.482, 2.81, 11.269], [1.598, 4.3, 7.547], [4.615, 9.162, 11.887], [5.981, 8.136, 6.288], [6.761, 0.321, 11.69], [1.528, 5.65, 5.337], [5.215, 0.069, 11.307], [9.491, 1.085, 6.457], [6.116, 3.866, 9.275], [8.904, 10.156, 6.006], [3.611, 9.394, 7.783], [0.962, 7.053, 6.018], [5.136, 3.949, 12.565], [0.026, 8.128, 9.81], [8.193, 6.918, 9.891], [0.905, 0.082, 9.929], [6.462, 5.091, 10.234], [8.171, 10.08, 11.506], [4.091, 7.823, 11.07], [8.875, 8.168, 7.731], [4.966, 9.235, 8.674], [0.256, 5.11, 8.051], [4.429, 6.504, 11.897], [10.355, 5.178, 11.224], [3.306, 9.262, 6.184], [0.949, 7.941, 11.132], [5.078, -0.004, 9.685], [8.444, 2.309, 6.237], [2.505, 5.797, 23.932], [2.517, -0.011, 20.396], [2.501, 0.548, 23.934], [2.21, 7.161, 19.517], [6.003, 8.237, 23.99], [0.976, 9.633, 18.493], [4.25, 0.587, 21.98], [6.762, 9.114, 14.861], [9.503, 4.426, 22.46], [4.253, 1.84, 23.564], [0.754, 7.089, 23.562], [0.805, 5.731, 19.911], [7.752, 7.09, 23.562], [6.116, 4.483, 20.258], [2.507, 8.309, 17.657], [9.463, -0.581, 20.244], [7.752, 0.59, 21.979], [0.753, 1.839, 23.563], [0.663, 0.646, 19.842], [2.504, 8.237, 23.994], [7.76, 8.035, 19.041], [0.754, 3.311, 22.174], [0.749, 0.588, 21.978], [2.503, 2.988, 23.992], [9.502, 5.794, 23.932], [7.75, 5.839, 21.977], [9.779, 7.049, 19.854], [0.691, 0.496, 16.655], [6.001, 5.796, 23.932], [9.503, 2.985, 23.985], [3.104, 4.461, 16.18], [2.505, 9.676, 22.465], [9.66, 8.526, 18.522], [6.003, 0.547, 23.934], [6.003, 4.426, 22.461], [9.851, 2.867, 16.925], [9.457, 4.607, 20.371], [7.781, 6.183, 19.911], [4.355, 0.572, 19.767], [7.752, 8.562, 22.174], [6.003, 9.676, 22.464], [9.504, 8.234, 23.985], [6.004, 2.988, 23.989], [7.72, 0.741, 19.604], [4.251, 5.837, 21.975], [1.202, 7.259, 14.259], [4.053, 9.657, 18.295], [7.518, 2.443, 18.279], [4.203, 7.184, 18.12], [4.253, 3.31, 22.175], [4.252, 7.088, 23.562], [5.98, -0.675, 20.229], [0.582, 7.436, 17.237], [7.753, 1.84, 23.563], [5.849, 8.416, 18.507], [1.441, 3.435, 16.826], [4.253, 8.56, 22.175], [8.033, 4.981, 18.317], [10.414, 8.176, 15.458], [3.987, 6.091, 19.904], [9.504, 9.675, 22.462], [0.757, 8.562, 22.176], [2.503, 4.425, 22.462], [7.752, 3.312, 22.173], [9.238, 0.202, 17.765], [9.845, -0.347, 15.275], [3.203, 6.961, 16.031], [1.823, 9.454, 16.062], [9.454, 1.99, 19.834], [9.503, 0.543, 23.935], [0.752, 5.836, 21.978], [2.528, 4.695, 20.406], [7.976, -0.258, 16.26], [1.606, 1.879, 15.631], [7.375, 7.724, 13.82], [6.256, 6.944, 16.916], [0.532, 4.491, 18.383], [4.388, 1.126, 15.354], [1.321, 1.748, 18.27], [2.117, 5.783, 14.938], [6.061, 1.832, 20.092], [5.874, 4.057, 16.762], [8.776, 8.341, 16.709], [3.02, 5.093, 13.43], [5.823, 7.023, 20.037], [4.29, 2.158, 18.45], [9.232, 3.506, 18.576], [6.76, -0.269, 17.801], [4.883, 5.737, 16.677], [0.651, 4.76, 15.446], [4.42, 4.832, 18.431], [7.416, 1.209, 15.345], [8.257, 3.838, 14.642], [5.763, 3.332, 18.674], [8.904, 7.034, 14.478], [5.364, 5.943, 14.439]]}, "run_times": ["melt and quench of 2 cells with the learned potential PET-MAD, 64 runs (168 atoms): 2,110 to 6,771 s each on 4 vCPUs (AMD EPYC, Intel Xeon).", "r²SCAN relaxation, 128 runs (168 atoms): 144 to 1,174 s each on 16 vCPUs (AMD EPYC, Intel Xeon).", "HSE06 single point, 4 runs (168 atoms): 467 to 1,101 s each on 16 vCPUs (AMD EPYC)."]}